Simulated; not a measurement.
{"formula": "K3TlIn2Cl6", "space_group": "C2/m", "property": "electric field gradients and quadrupole couplings", "method": {"name": "r²SCAN+rVV10", "program": "dft", "known_error": "In our tests on 74 crystals, 83 quadrupole couplings of various elements lay typically 10% from the measured ones, and within 25% four times in five, though small ones can be far off."}, "notes": ["The gradients are for atoms at rest. Vzz is the tensor's principal value of largest size. A coupling is the size of eQVzz/h, for the isotope's tabulated quadrupole moment Q (Stone, IAEA, INDC(NDS)-0833, 2021). A site's number counts its element's sites in the structure's order.", "Spin–orbit coupling is left out, which can move the gradients at and beside Tl and In. In our tests it moved some heavy elements' by next to nothing, and Bi's in Bi₂Se₃ by over half.", "We haven't compared a gradient at Tl with measurement, so the known error doesn't cover it.", "The remaining notes are on the crystal's structure and ground state.", "Without spin–orbit coupling, the gap in r²SCAN+rVV10 of a halide of Tl or Pb is typically about 10% too narrow."], "caution": "Some of these results are doubtful; see the notes after them.", "values": {"sites": {"K1": {"Vzz_1e21_V_per_m2": -0.061, "asymmetry": 0.87, "isotope": "39K", "quadrupole_coupling_size_MHz": 0.089, "highest_NQR_line_MHz": 0.05}, "K2": {"Vzz_1e21_V_per_m2": -0.043, "asymmetry": 0.62, "isotope": "39K", "quadrupole_coupling_size_MHz": 0.063, "highest_NQR_line_MHz": 0.033}, "Tl": {"Vzz_1e21_V_per_m2": -1.6, "asymmetry": 0.02}, "In": {"Vzz_1e21_V_per_m2": -0.59, "asymmetry": 0.02, "isotope": "115In", "quadrupole_coupling_size_MHz": 11.1, "highest_NQR_line_MHz": 1.85}, "Cl1": {"Vzz_1e21_V_per_m2": 0.4, "asymmetry": 0.0, "Vzz_axis": "at 53° to its shortest bond (to K)", "isotope": "35Cl", "quadrupole_coupling_size_MHz": 0.792, "highest_NQR_line_MHz": 0.396}, "Cl2": {"Vzz_1e21_V_per_m2": 0.37, "asymmetry": 0.54, "Vzz_axis": "at 66° to its shortest bond (to K)", "isotope": "35Cl", "quadrupole_coupling_size_MHz": 0.74, "highest_NQR_line_MHz": 0.388}, "Cl3": {"Vzz_1e21_V_per_m2": 0.4, "asymmetry": 0.4, "Vzz_axis": "at 61° to its shortest bond (to K)", "isotope": "35Cl", "quadrupole_coupling_size_MHz": 0.784, "highest_NQR_line_MHz": 0.402}}}, "structure": {"cell": {"a": 19.502, "b": 4.416, "c": 8.97, "beta": 104.58}, "sites": [["K", "2a", 0, 0, 0], ["K", "4i", 0.3334, 0, 0.6665], ["Tl", "2c", 0, 0, 0.5], ["In", "4i", 0.3331, 0, 0.1663], ["Cl", "4i", 0.1646, 0, 0.0891], ["Cl", "4i", 0.1693, 0, 0.5786], ["Cl", "4i", 0.498, 0, 0.7564]], "relaxed_in": "r²SCAN+rVV10", "starting_structure": "a calculated one from the Alexandria database"}, "ground_state": {"method": "r²SCAN+rVV10", "program": "dft", "energy_above_hull_meV_per_atom": 64, "magnetic_order": "none"}, "notes_on_the_results": {"notes": ["By Löwdin's projections, Cl1's p orbital along the axis of Vzz holds 1.87 electrons, and the two across it 1.87 each on average; Cl2's p orbital along the axis of Vzz holds 1.87 electrons, and the two across it 1.87 each on average; Cl3's p orbital along the axis of Vzz holds 1.87 electrons, and the two across it 1.87 each on average. These counts move charge from anions to cations, so they compare only between sites with like neighbours, and to about 0.03 electron. In our tests an imbalance of under 0.2 electron followed the gradient poorly.", "Where the asymmetry is near 1, Vzz's sign and axis say little."]}, "run_times": {"this_property": ["r²SCAN+rVV10 single point with electric field gradients (12 atoms, 120 k-points): 5 s on 16 vCPUs (AMD EPYC).", "r²SCAN+rVV10 single point (12 atoms, 120 k-points): 6 s on 16 vCPUs (AMD EPYC).", "Together these used 2.9 vCPU-minutes."]}}